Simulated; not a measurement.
{"material": "amorphous Sb₃₉Ge₂₁Se₄₀", "nominal_atomic_percent": {"Ge": 21.0, "Sb": 39.0, "Se": 40.0}, "how_its_cells_were_made": "A learned potential (a NEP) cooled 6 melts of about 100 atoms (starting temperature 1200 K) at 0.7 K/ps, under 0.3 GPa, and another, PET-MAD, annealed them. VASP, in r²SCAN+rVV10 without spin, then relaxed each glass's atoms and volume at 0 K. The melts were cooled under a load, which was chosen to bring six trial glasses near their measured densities. So fast a quench leaves more disorder than a real glass has, and the composition may really crystallise or unmix.", "cell": "Number 5 of 6. One cell's values scatter about the glass's.", "atoms_in_the_cell": {"Ge": 21, "Sb": 38, "Se": 39}, "structure": {"method": "A learned potential's quench, last relaxed in r²SCAN+rVV10 by our DFT code.", "cubic_cell_side_angstrom": 14.188, "positions_angstrom": {"Ge": [[13.06, 10.76, 10.78], [2.65, 5.38, 4.57], [6.04, 5.42, 10.58], [1.48, 13.65, 10.98], [9.43, 7.57, 10.7], [1.95, 10.8, 8.72], [6.05, 11.65, 4.67], [9.47, 10.68, 6.67], [6.24, 2.64, 8.21], [11.57, 7.44, 12.12], [9.47, 3.84, 9.66], [13.36, 0.72, 6.47], [6.25, 8.86, 11.47], [13.78, 7.4, 3.63], [3.01, 1.77, 13.22], [4.14, 8.71, 5.89], [1.51, 6.53, 6.44], [5.37, 0.66, 1.32], [9.4, 0.05, 6.3], [13.93, 13.25, 8.23], [13.03, 4.06, 7.85]], "Sb": [[6.15, 10.99, 0.78], [8.14, 5.52, 2.0], [9.68, 1.27, 2.13], [3.89, 11.57, 13.12], [12.67, 9.89, 3.89], [5.04, 6.89, 7.62], [4.36, 5.56, 12.88], [2.09, 7.02, 2.51], [9.36, 11.67, 10.8], [4.65, 8.21, 3.3], [13.4, 2.89, 13.69], [6.75, 0.01, 5.32], [10.4, 9.16, 2.18], [9.3, 1.2, 11.99], [10.51, 12.74, 3.11], [10.21, 12.02, 0.35], [5.75, 2.95, 2.75], [3.49, 3.71, 0.79], [13.1, 13.93, 2.55], [6.2, 14.16, 8.19], [11.5, 4.71, 12.41], [2.53, 5.65, 8.83], [8.37, 10.27, 4.26], [1.87, 7.2, 12.48], [9.94, 3.87, 0.49], [0.82, 4.29, 1.45], [1.27, 3.09, 4.19], [10.24, 6.63, 3.63], [0.32, 2.66, 11.0], [7.45, 8.22, 8.86], [9.28, 6.86, 6.94], [3.73, 1.39, 4.37], [11.09, 2.18, 6.05], [7.62, 11.09, 8.54], [12.83, 10.95, 13.9], [4.16, 11.02, 2.86], [5.28, 5.11, 5.33], [5.59, 7.96, 14.09]], "Se": [[0.73, 2.36, 7.34], [4.9, 10.85, 6.63], [1.31, 11.14, 11.26], [3.25, 14.19, 2.15], [8.41, 9.74, 12.31], [8.06, 3.94, 7.44], [0.33, 13.71, 4.72], [1.77, 8.9, 6.11], [8.78, 0.14, 8.63], [7.44, 7.96, 4.89], [11.94, 2.06, 3.28], [13.41, 8.22, 10.84], [8.2, 5.72, 11.69], [2.12, 13.21, 7.99], [8.22, 2.59, 3.94], [12.41, 5.85, 2.33], [4.29, 3.26, 6.88], [10.94, 8.86, 7.04], [11.02, 12.47, 6.47], [14.14, 11.01, 2.02], [1.15, 0.32, 13.44], [10.73, 5.98, 9.06], [7.14, 13.32, 1.67], [11.13, 0.17, 13.63], [8.14, 7.55, 0.42], [7.86, 2.68, 13.61], [5.07, 0.54, 13.12], [13.21, 13.8, 10.42], [13.58, 10.84, 8.17], [12.26, 8.42, 0.13], [2.76, 9.21, 13.93], [6.12, 2.96, 10.55], [13.43, 6.27, 5.77], [5.03, 10.9, 10.9], [7.66, 13.37, 11.84], [14.1, 5.01, 9.97], [11.46, 2.33, 8.83], [2.69, 7.92, 10.1], [2.9, 2.97, 11.14]]}}, "density": {"method": "The volume that VASP's r²SCAN+rVV10 gave after the learned potential's quench.", "known_error": "It was about 4% under the measured density in 32 chalcogenide glasses and films.", "g_per_cm3": 5.37}, "thermal_conductivity": {"method": "Calculated by the harmonic theory of Allen and Feldman, in r²SCAN+rVV10 without spin, by our plane-wave PAW DFT code. That relaxed the cell's atoms again at its volume, to 0.003 eV/Å, and found its force constants by perturbation theory, at 300 eV and Γ. They were interpolated to 4×4×4 wavevectors. The long-ranged forces of the Born charges are left out in this cell, where the filled and empty levels at that k-point, which may be a defect's, lie within 0.5 eV, and the levels there are smeared by 0.05 eV. A mode's diffusivity sums its couplings to the others by the heat flux, and we gave that sum's delta function a Gaussian's standard deviation of 0.36 meV, which is four spacings of the lower half of the modes. The modes have Bose–Einstein statistics, and the structure is frozen at every temperature. Anharmonicity, the long free paths of sound waves, any electrons' heat and a film's interfaces are left out.", "known_error": "It usually reads low, and it failed its check on changes. For about 35 chalcogenide glasses and films at room temperature, it gave a median of about 0.75 of the measured value, and 0.6 to 1.15 for eight in ten. Most bulk selenides read about 0.7, as did Ge₂Sb₂Te₅, the best-measured film, while one laboratory's films and two Te-rich glasses mostly read high. It followed the changes among bulk Ge–Ga–Se glasses, but among like tellurides it did worse than assuming none. Other temperatures are unchecked, and many such glasses soften or crystallise below 600 K.", "at_300_k_w_per_m_k": 0.168, "along_x_y_and_z_at_300_k_w_per_m_k": [0.148, 0.187, 0.168], "by_temperature_w_per_m_k": {"100 K": 0.154, "150 K": 0.162, "200 K": 0.165, "250 K": 0.167, "300 K": 0.168, "400 K": 0.169, "500 K": 0.169, "600 K": 0.169}, "notes_on_the_results": {"cautions": ["Its response to a field was very uneven, or off by over 10% by the program's estimate, so it was run again without the field."]}}, "run_times": ["r²SCAN+rVV10 relaxation, perturbation theory with a field and Allen–Feldman sums in our DFT code (98 atoms): 955 s on 16 vCPUs (AMD EPYC).", "r²SCAN+rVV10 relaxation, perturbation theory and Allen–Feldman sums in our DFT code (98 atoms): 741 s on 16 vCPUs (AMD EPYC)."]}